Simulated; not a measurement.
{"formula": "RaHgBr4", "space_group": "I4_1/amd", "property": "relaxed structure and formation energy", "method": {"name": "r²SCAN+rVV10", "program": "dft", "known_error": "On compounds with a large volume per atom in our tests, it missed measured formation enthalpies by 0.06 eV per atom and volumes by 1.7% on average."}, "notes": ["A learned potential took the relaxation's first steps, and DFT finished it. No distortion of lower symmetry was looked for, except any that an order of spins or orbitals brings, so the crystal may be unstable against one.", "The values with spin–orbit coupling rest on a further run, with no atom moved. All the others leave it out.", "The hull is built from a list of measured and predicted phases of these elements, in the same method. Most of those were relaxed by a learned potential and then loosely by DFT, which in a few left the potential's cell as it was.", "The formation energy is relative to bcc Ra, solid Hg and solid Br₂.", "Our list of phases has no other structure of this formula, so none was compared.", "Nearly all the compounds of Ra from which the hull is built are copies of like elements' compounds, so a missing competing phase is likelier than usual.", "Radium has no stable isotope, so this crystal is radioactive.", "The gap of a halide in r²SCAN+rVV10 is typically 25 to 35% too narrow, by our tests.", "With spin–orbit coupling a gap in r²SCAN+rVV10 is usually too narrow, so it needn't be nearer the real one than the gap without."], "values": {"formation_energy_eV_per_atom": -1.433, "energy_above_hull_meV_per_atom": 94, "cohesive_energy_eV_per_atom": 2.82, "band_gap_eV": 2.75, "gap_is_direct": false, "least_direct_gap_eV": 2.77, "density_g_per_cm3": 4.9, "volume_Å3_per_atom": 42.16, "magnetic_order": "none", "formation_energy_with_spin_orbit_eV_per_atom": -1.429, "band_gap_with_spin_orbit_eV": 2.6, "least_direct_gap_with_spin_orbit_eV": 2.6, "dimensions_of_bonding": 3, "is_polar": false, "nearest_neighbours_Å": {"Hg–Br": 2.63, "Ra–Br": 3.34}, "neighbours": {"Ra": "8 Br (4 at 3.34 and 4 at 3.43 Å)", "Hg": "4 Br at 2.63 Å [HgBr₄ tetrahedron, angles 95 to 117°]", "Br": "1 Hg at 2.63 Å and 2 Ra at 3.34 and 3.43 Å"}, "lowest_mixture_of_other_formulas": [{"formula": "HgBr2", "space_group": "Cmc2_1", "share_of_atoms": 0.5, "formation_energy_eV_per_atom": -0.542, "structure_is_from": "the Materials Project"}, {"formula": "RaBr2", "space_group": "Pnma", "share_of_atoms": 0.5, "formation_energy_eV_per_atom": -2.511, "structure_is_by_analogy": true}], "energy_above_that_mixture_meV_per_atom": 94}, "structure": {"origin_choice": 2, "cell": {"a": 10.473, "c": 9.225}, "sites": [["Ra", "4a", 0, 0.75, 0.125], ["Hg", "4b", 0, 0.25, 0.375], ["Br", "16h", 0, 0.0649, 0.1819]], "relaxed_in": "r²SCAN+rVV10", "before_relaxation": {"source": "a guess, made by putting other elements into a known structure and scaling its cell", "space_group": "I4_1/amd", "origin_choice": 2, "cell": {"a": 10.621, "c": 9.25}, "sites": [["Ra", "4a", 0, 0.75, 0.125], ["Hg", "4b", 0, 0.25, 0.375], ["Br", "16h", 0, 0.0659, 0.1754]]}}, "notes_on_the_results": {"notes": ["Through its 8 Br, Ra shares edges with 4 Ra and 2 Hg, and corners with 4 Hg. Through its 4 Br, Hg shares edges with 2 Ra, and corners with 4 Ra.", "No moments survive from a start with parallel spins.", "The band gap is indirect, from a point near k = (0, 0, 0.22) to Γ. At their nearest, the two edges' k-points lie 0.15 Å⁻¹ apart. The least direct gap lies at Γ. Here k is in the reciprocal axes of the conventional cell."]}, "run_times": {"relaxation_and_ground_state": ["The learned potential PET-MAD, first guess at the structure, which DFT may not use (12 atoms): 17 s on 4 vCPUs (AMD EPYC).", "r²SCAN+rVV10 single point, 2 runs (12 atoms, 3×3×3 k-mesh): 59 s and 1.8 min (spin-polarised) on 4 vCPUs (Intel Xeon).", "r²SCAN+rVV10 relaxation (12 atoms, 3×3×3 k-mesh, 9 steps): 5.1 min on 4 vCPUs (Intel Xeon).", "r²SCAN+rVV10 relaxation (12 atoms, 72 k-points, 2 steps): 29 s on 16 vCPUs (Intel Xeon).", "r²SCAN+rVV10 single point with band energies (12 atoms, 3×3×3 k-mesh, bands at 25 k-points): 19 s on 16 vCPUs (Intel Xeon).", "r²SCAN+rVV10 single point with band energies (12 atoms, 3×3×3 k-mesh, bands at 12 k-points): 41 s on 4 vCPUs (Intel Xeon).", "r²SCAN+rVV10+SOC single point with band energies, 2 runs (12 atoms, 3×3×3 k-mesh): 1.8 min (bands at 10 k-points) and 6.9 min (with a search for the band edges over many further k-points) on 16 vCPUs (Intel Xeon).", "Together these used 3.1 vCPU-hours."]}}